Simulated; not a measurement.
{"step": "SiHCH3* → CH3* + SiH*", "face": "Cu(111)", "about": "Part of a network of reactions for the thermal atomic layer deposition of Cu on itself. The slab was cut from the crystal at rev-vdW-DF2's lattice (a = 3.608 Å), and is 6.2 Å thick, with its lowest 50% of atoms held. In rev-vdW-DF2's tests of this slab with Cl, CO and an adatom, a finer k-mesh than the energies' moved an energy of adsorption by up to 0.02 eV (1.4%), a wider cell (where the site was the same) by 0.03 eV (2.2%), and more held layers by 0.04 eV (3.0%), where the percentages are of those energies' mean size.", "method": "Plane-wave PAW DFT in our DFT code. rev-vdW-DF2 made the structures and vibrations, from starts that learned potentials proposed, and r²SCAN+rVV10, optB88-vdW and RPBE are single points on those structures. optB88-vdW is close kin to rev-vdW-DF2, so their agreement shows little, and RPBE has no dispersion, so it binds large fragments too weakly. A star marks what is adsorbed. Each fragment is alone in its cell on a clean face, where a film that grows is crowded and rough. Energies are electronic, with no zero-point energy unless they say so. The slab is Cu64, with its lowest 32 atoms held, in a cell of 0.90 nm² by 22.5 Å, with a dipole correction. Its k-mesh is 2×2 shifted for structures and 4×4 shifted for energies, which are extrapolated from a Gaussian smearing of 0.2 eV. Each energy had a search for lower electronic states. rev-vdW-DF2's also tested for a magnet, and the other methods have spin only where it found one. Wavenumbers are with the slab held still, so by the reduced mass the stretch of a bond to one of its atoms is too low, by up to about half where that atom is much the lighter. Reactants and products are each at their lowest found, and apart, from runs that aren't among those timed here. Atoms count as bonded within 1.22 times the sum of their covalent radii plus 0.1 Å, and hollows of different stacking aren't told apart.", "search": "The learned potential PET-MAD began 18 scans and 40 guesses with the bonds half made, and refined the lowest, which it also tried at 24 other places. Another learned potential climbed from 32 copies of the lowest tops. DFT tried 3 of the lowest paths, and a lower one may exist. Moves between sites and conformers are taken to be faster than the step. One calculator jumped between all these structures, which is the likely cause of any warning on its trajectory's energy.", "known_errors": ["Against 15 barriers of small molecules on Ru, Rh, Ir and NiAl, derived from measurements (three are those of functionals that match molecular beams, one of them RPBE), the mean absolute error was 0.41 eV (46% of the mean size) in rev-vdW-DF2, 0.50 (55%) in r²SCAN+rVV10, 0.35 (39%) in optB88-vdW and 0.16 (18%) in RPBE. On average rev-vdW-DF2 put the 7 from the gas 0.56 eV (77%) too low, the 5 splittings on the surface 0.29 eV (31%) too low and the 3 recombinations 0.28 eV (22%) too high. In rev-vdW-DF2, 29 differences between them of over 0.2 eV (0.87 on average) were 58% off, and 86% had the right sign. So rev-vdW-DF2 missed our pass mark (0.2 eV and 25%, with differences under 50% off and 85% right in sign). RPBE met it. Trends between faces are barely tested. No measured case had a halogen, a precursor or a large ligand, or was on Mo or a silicide.", "A random 162 steps were searched again on PET-MAD alone, about three times as hard and from another seed. In rev-vdW-DF2 its top was over 0.1 eV lower (about 14% of a typical barrier) in 24, and that much higher in 11. Only 10 of the lower ones were converged saddles that lead to the products, and those were at most 0.5 eV lower.", "As a test of the program alone, VASP made r²SCAN+rVV10 single points on the same structures for 1099 steps of smaller fragments without spin. Its barriers differed from our DFT code's by a mean 0.004 eV (0.6% of their mean size), and by at most 0.03."], "outcome": "The top is a saddle that was converged on DFT's forces, with a negative curvature along its mode. DFT relaxations from its two sides gave the structures before and after it. Those could stop at 0.05 eV/Å, so either may be a shelf and no true minimum.", "top_above_the_reactants_eV": {"rev-vdW-DF2": 1.2, "r²SCAN+rVV10": 1.26, "optB88-vdW": 1.17, "RPBE": 1.35, "range": "0.18 eV, 14% of their mean size (0.09 eV without RPBE)"}, "reaction_energy_eV": {"rev-vdW-DF2": 0.86, "r²SCAN+rVV10": 0.77, "optB88-vdW": 0.88, "RPBE": 1.08, "range": "0.31 eV, 35% of their mean size (0.11 eV without RPBE)", "signs": "agree"}, "rates": {"about": "By transition-state theory, at kT/h over the highest in free energy of the top and the two sides, with no tunnelling, diffusion or count of equivalent paths. Where two fragments meet, a constant is per site, and is to be multiplied by both coverages. The adsorbate's atoms vibrate harmonically on a rigid slab, with imaginary modes and those under 50 cm⁻¹ raised to that, which understates the entropy of what is loosely bound.", "°C": [200, 300, 400], "forward": {"rev-vdW-DF2_zero_point_change_to_the_top_eV": -0.04, "rev-vdW-DF2_prefactor_over_the_top_at_300_°C_per_s": "5.3e+12", "log10_rate_constant_per_s": {"rev-vdW-DF2": [0.3, 2.5, 4.1], "r²SCAN+rVV10": [-0.3, 2.0, 3.6], "optB88-vdW": [0.6, 2.7, 4.3], "RPBE": [-1.3, 1.2, 2.9], "range": [1.9, 1.5, 1.4], "range_without_RPBE": [0.9, 0.7, 0.7]}}, "backward": {"rev-vdW-DF2_zero_point_change_to_the_top_eV": 0.03, "rev-vdW-DF2_prefactor_over_the_top_at_300_°C_per_s": "1.0e+13", "log10_rate_constant_per_s": {"rev-vdW-DF2": [9.0, 9.7, 10.2], "r²SCAN+rVV10": [7.5, 8.5, 9.2], "optB88-vdW": [9.6, 10.2, 10.6], "RPBE": [9.9, 10.4, 10.8], "range": [2.4, 1.9, 1.6], "range_without_RPBE": [2.1, 1.7, 1.4]}}}, "in_rev-vdW-DF2": {"apart": {"SiHCH3*": "Si to 3 Cu; H to 1 Cu", "CH3*": "C to 3 Cu", "SiH*": "Si to 3 Cu"}, "along_the_path": {"before": {"eV_against_the_top_on_the_structures_mesh": -1.05, "parting_C1–Si5_Å": 1.89, "bonded": "Si to 3 Cu"}, "top": {"eV_against_the_top_on_the_structures_mesh": 0.0, "parting_C1–Si5_Å": 2.79, "bonded": "C to 1 Cu; Si to 4 Cu"}, "after": {"eV_against_the_top_on_the_structures_mesh": -0.33, "parting_C1–Si5_Å": 5.1, "bonded": "C to 3 Cu; Si to 3 Cu"}}, "at_the_top": {"bonds_to_the_slab_Å": {"C1–Cu(s)": [2.05], "Si5–Cu(s)": [2.21, 2.21, 2.39, 2.7]}, "own_bonds_Å": {"C1–H2": 1.1, "C1–H3": 1.1, "C1–H4": 1.1, "Si5–H6": 1.5}, "bader_charge_e": 0.13, "bader_charges_e": {"C1": -0.26, "H2": 0.01, "H3": 0.0, "H4": 0.01, "Si5": 0.98, "H6": -0.61}, "work_function_eV": {"clean": 5.02, "with_it": 4.73}, "d_band_centre_of_the_bonded_atoms_when_clean_eV": -2.44, "largest_move_of_a_slab_atom_Å": 0.38, "wavenumbers_cm-1": "107i 42 119 128 236 332 373 401 552 626 657 1110 1383 1393 2101 2922 3005 3057", "structure_Å": "C1 0.00 0.00 2.33; H2 0.71 0.65 2.86; H3 -0.97 0.53 2.28; H4 -0.16 -0.94 2.88; Si5 2.33 -1.35 1.60; H6 2.37 -1.37 3.10; Cu(s) 0.55 -0.33 0.38; Cu(s) 1.74 -2.70 -0.06; Cu(s) 4.28 -2.48 0.11; Cu(s) 3.20 -0.17 -0.06"}}, "run_times": ["a search for a fragment's poses with the learned potential PET-MAD (70 atoms): 179 s on 16 vCPUs (AMD EPYC).", "a search for a step's saddles with the learned potential PET-MAD (70 atoms): 781 s on 16 vCPUs (AMD EPYC).", "rev-vdW-DF2 search for a saddle and its ends in our DFT code, with the learned potential PET-MAD choosing the steps, 2 runs (70 atoms): 487 to 864 s each on 16 vCPUs (AMD EPYC, Intel Xeon).", "rev-vdW-DF2 relaxation of a slab in our DFT code (64 atoms): 33 s on 16 vCPUs (AMD EPYC).", "rev-vdW-DF2 single point on a slab in our DFT code, with a search for lower electronic states, 3 runs (64 to 70 atoms): 61 to 584 s each on 16 vCPUs (AMD EPYC, Intel Xeon).", "r²SCAN+rVV10 single point on a slab in our DFT code, with a search for lower electronic states, 2 runs (64 to 70 atoms): 156 to 371 s each on 16 vCPUs (AMD EPYC, Intel Xeon).", "optB88-vdW single point on a slab in our DFT code, with a search for lower electronic states, 2 runs (64 to 70 atoms): 51 to 117 s each on 16 vCPUs (AMD EPYC).", "RPBE single point on a slab in our DFT code, with a search for lower electronic states, 2 runs (64 to 70 atoms): 42 to 53 s each on 16 vCPUs (AMD EPYC).", "searches for saddles and their ends with a learned potential, and not DFT (70 atoms): 23 s on one shared H100.", "rev-vdW-DF2 force constants of an adsorbate by finite differences in our DFT code (70 atoms): 373 s on 16 vCPUs (AMD EPYC)."]}